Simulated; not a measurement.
{"step": "MoCl4* + Si* → MoCl3* + SiCl*", "face": "Mo(110)", "about": "Part of a network of reactions for the thermal atomic layer deposition of Mo on itself. The slab was cut from the crystal at rev-vdW-DF2's lattice (a = 3.149 Å), and is 6.7 Å thick, with its lowest 50% of atoms held. In rev-vdW-DF2's tests of this slab with Cl, CO and an adatom, a finer k-mesh than the energies' moved an energy of adsorption by up to 0.03 eV (1.5%), a wider cell (where the site was the same) by 0.02 eV (0.8%), and more held layers by 0.02 eV (0.9%), where the percentages are of those energies' mean size. ", "method": "Plane-wave PAW DFT in our DFT code. rev-vdW-DF2 made the structures and vibrations, from starts that learned potentials proposed, and r²SCAN+rVV10, optB88-vdW and RPBE are single points on those structures. optB88-vdW is close kin to rev-vdW-DF2, so their agreement shows little, and RPBE has no dispersion, so it binds large fragments too weakly. A star marks what is adsorbed. Each fragment is alone in its cell on a clean face, where a film that grows is crowded and rough. Energies are electronic, with no zero-point energy unless they say so. The slab is Mo64, with its lowest 32 atoms held, in a cell of 1.12 nm² by 22.5 Å, with a dipole correction. Its k-mesh is 2×2 shifted for structures and 3×3 for energies, which are extrapolated from a Gaussian smearing of 0.2 eV. Each energy had a search for lower electronic states. rev-vdW-DF2's also tested for a magnet, and the other methods have spin only where it found one. Reactants and products are each at their lowest found, and apart, from runs that aren't among those timed here. For a metal complex that any cycle doses, a whole silane, H2, O2, O3 and N2O, that is only among the forms in which it lands from the gas.", "search": "The learned potential PET-MAD began 36 scans and 80 guesses with the bonds half made, and refined the lowest.", "known_errors": ["Against 9 binding energies of H, O and small molecules on Ru, Rh and Ir, derived from measurements, the mean absolute error was 0.33 eV (29% of the mean size) in rev-vdW-DF2, 0.49 (43%) in r²SCAN+rVV10, 0.33 (29%) in optB88-vdW and 0.29 (25%) in RPBE. In rev-vdW-DF2, all of them were too strong. RPBE's error is mostly that of NH₃ and two alkanes, which it binds too weakly or not at all. In rev-vdW-DF2, 7 differences between them of over 0.2 eV (0.61 on average) were 25% off, and 100% had the right sign. So rev-vdW-DF2 missed our pass mark (0.2 eV and 25%, with differences under 50% off and 85% right in sign). Trends between faces are barely tested. No measured case had a halogen, a precursor or a large ligand, or was on Mo or a compound.", "In all 26 whole reactions that were checked against tabulated enthalpies (of metal halides, carbonyls and RuO₄), all four methods put the way from the gaseous precursor to the film too far uphill, by a mean 1.6 to 1.9 eV a molecule (47% to 57% of the mean size). Their spread doesn't show this error, and how it's shared among the steps is unknown.", "A random 162 steps were searched again on PET-MAD alone, about three times as hard and from another seed. In rev-vdW-DF2 its top was over 0.1 eV lower (about 14% of a typical barrier) in 24, and that much higher in 11. Only 10 of the lower ones were converged saddles that lead to the products, and those were at most 0.5 eV lower.", "As a test of the program alone, VASP made r²SCAN+rVV10 single points on the same structures for 1099 steps of smaller fragments without spin. Its barriers differed from our DFT code's by a mean 0.004 eV (0.6% of their mean size), and by at most 0.03."], "outcome": "Its barrier is unknown, which doesn't show that the step is slow. The search with the potential found no path from these reactants to these products.", "reaction_energy_eV": {"rev-vdW-DF2": 1.09, "r²SCAN+rVV10": 1.15, "optB88-vdW": 1.07, "RPBE": 0.51, "range": "0.64 eV, 67% of their mean size (0.08 eV without RPBE)", "signs": "agree"}, "run_times": ["a search for a fragment's poses with the learned potential PET-MAD (69 atoms): 373 s on 16 vCPUs (AMD EPYC).", "a search for a step's saddles with the learned potential PET-MAD (70 atoms): 2,242 s on 16 vCPUs (AMD EPYC)."]}